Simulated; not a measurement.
{"subject": "Diffusion of one Mo adatom on Al(111) with Pd in a quarter of its top layer", "series": ["Adatoms on Al(111) with Pd in a quarter of its top layer, in which the adatom changes", "Mo adatoms on Al(111), with a solute in a quarter of its top layer, in which the solute changes"], "substrate": "The cell has Al₆₀Pd₄ and one adatom, in 11.28 × 11.28 Å at 60°, and is 22.4 Å high. It was cut from the fcc crystal (a = 3.990 Å in r²SCAN+rVV10), with close-packed rows along x, and its lowest 32 atoms are held. The added element's arrangement is a chosen model, p(2×2), and wasn't compared with others, such as mixed, clustered or misfitted ones. The clean slab was relaxed in each semilocal method, also from one random shake, which found nothing lower by over 0.02 eV. No other reconstruction was tried, whatever the real face does.", "method": {"r²SCAN+rVV10": "Plane-wave PAW in the DFT code, with a cutoff of 450 eV (the middle of a smooth one), 3 × 3 k-points centred on Γ, Gaussian smearing of 0.15 eV extrapolated to zero, and a dipole correction. Spin is collinear, with a free moment. Each site and saddle is converged to 0.03 eV/Å on DFT's own forces, and each saddle's DFT curvature along its path is negative or nearly zero, unless a doubt says otherwise. Forces had an SCF tolerance of 1e-6 eV an atom, which is looser than the default. Each energy had the default, and the program's search for lower electronic states.", "PBEsol": "Converged in the same way at its own lattice constant (+0.6%), with a cutoff of 420 eV. Its points began at r²SCAN+rVV10's, and it had no search of its own for other sites or paths.", "RPBE": "Converged in the same way at its own lattice constant (+1.9%), with a cutoff of 420 eV. Its points began at r²SCAN+rVV10's, and it had no search of its own for other sites or paths.", "search": "The learned potential PET-MAD-S v1.6.0 and then PET-OMat-S v1.0.0, corrected to this case's 32 r²SCAN+rVV10 points, proposed the structures. From 9 unlike places it found 3 sites and traced 3 paths between sites, and 4 exchanges with one surface atom, of which DFT followed the lowest if it came within about 0.6 eV of the hops. Every energy here is DFT's, but which sites a saddle joins, and the stability of each point in other directions, rest on that corrected potential.", "left_out": "The energies have no zero-point or thermal part, and no spin–orbit coupling. The cell is neutral, and the surface has no defects but those named."}, "known_errors": ["No measurement on a strained, capped, alloyed or partly covered metal was compared. Against 87 measured barriers on flat faces, mostly of metals, r²SCAN+rVV10's median error is 26% (0.08 eV), more often too high than too low, which misses our mark of 20%. Between cases that share an adatom or a substrate and differ by over 0.1 eV, it has the right order in 169 of 186 pairs, with a mean error of 47% of the mean difference. The measurements have errors too, and those of different laboratories sometimes differ severalfold. On the 67 that all three have, the median errors are 25% in r²SCAN+rVV10, 26% in PBEsol and 19% in RPBE.", "Against 26 measured adsorption energies of metal atoms, nearly all on metals, r²SCAN+rVV10's median error is 26% (0.53 eV; always guessing the measured median gives 15%), and it binds too strongly in 21. That misses our mark of 10%.", "A harder search from other starts, begun on another potential, was made for 24 random cases of this sort. It changed none of 31 barriers by over 0.03 eV, and 2 more had a value in only one of the searches. Rearranged structures are only met by chance, and it met one over 0.1 eV below the usual search's lowest in 1 of those cases. In one its lowest site was 1.6 eV (20%) higher.", "In 15 random cases on flat metals, two more layers with a finer k-mesh and more vacuum changed barriers by a mean of 0.01 eV (2% of their mean size) and at most 0.03 eV, and adsorption energies by a mean of 0.04 eV (1% or less of their mean size) and at most 0.14 eV. In 1 case the larger cell gave no barrier. In one more the two cells' lowest sites were unlike structures, 2.8 eV apart.", "In 11 random cases on flat metals, a wider cell changed barriers by a mean of 0.01 eV (3% of their mean size) and at most 0.07 eV, and adsorption energies by a mean of 0.04 eV (1% of their mean size) and at most 0.11 eV. In one more the two cells' lowest sites were unlike structures, 1.1 eV apart."], "meanings": "An adsorption energy is from the clean slab and the free atom, and is negative where the atom binds. A barrier for hopping is the highest saddle on the lowest route that was found from the adatom's lowest site to a copy of it, less that site's energy. A structure counts as rearranged, and not as a site, if an atom of the slab has left its place, or if the adatom lies over 2 Å below where it would touch the slab from above (by covalent radii). In an exchange the adatom takes a surface atom's place, and that atom becomes the adatom. Its barrier also counts from the lowest site.", "doubts": ["Some of these results are doubtful; see the notes after them."], "energies_eV": {"barrier for hopping, in the easiest direction": {"r²SCAN+rVV10": 0.781, "PBEsol": 1.408, "RPBE": 0.9}, "barrier for exchange with a surface atom": {"r²SCAN+rVV10": 0.044, "PBEsol": 0.028, "RPBE": 0.061}, "adsorption energy": {"r²SCAN+rVV10": -3.116, "PBEsol": -4.589, "RPBE": -3.244}, "energy after an exchange, from the adatom's lowest site": {"r²SCAN+rVV10": -1.958}}, "agreement_between_methods": ["The barrier for hopping spans 0.627 eV among these 3 methods, or 61% of their mean size.", "The adsorption energy spans 1.473 eV among these 3 methods, or 40% of their mean size.", "Of the easiest hop and exchange, exchange is lower in r²SCAN+rVV10, PBEsol and RPBE.", "They agree on the sign of each energy that more than one of them gives."], "rates_per_second": {"about": "At 25, 100, 250 and 400 °C, for crossing one copy of that saddle from the site that its barrier counts from, by transition-state theory with no tunnelling or recrossing. Every method takes r²SCAN+rVV10's prefactors, which treat the adatom alone, on a held slab, as a quantum harmonic oscillator. The prefactors haven't been checked against measurements, and an error of 0.1 eV in a barrier changes a rate 49-fold at 25 °C and 5.6-fold at 400 °C.", "hopping, in the easiest direction": {"prefactor": "5.5e12, 5.5e12, 5.4e12, 5.4e12 (from vibrations of 3.9, 4.1 and 5.2 THz at the site, and 3.7 and 4.1 THz across the saddle)", "r²SCAN+rVV10": "3.5e-1, 1.6e2, 1.6e5, 7.7e6", "PBEsol": "8.8e-12, 5.3e-7, 1.5e-1, 1.6e2", "RPBE": "3.4e-3, 3.8e0, 1.2e4, 9.9e5", "fastest_over_slowest": "4.0e10, 2.9e8, 1.1e6, 4.9e4"}, "exchange with a surface atom": {"prefactor": "5.5e12, 5.5e12, 5.4e12, 5.4e12 (assumed to be that for hopping in the easiest direction, so these rates may be tenfold off or more)", "note": "The barrier is under 3 kT from 25 °C in r²SCAN+rVV10, PBEsol and RPBE. The motion is then no longer by separate hops, and the rate is only a scale.", "r²SCAN+rVV10": "1.0e12, 1.4e12, 2.0e12, 2.5e12", "PBEsol": "1.9e12, 2.3e12, 2.9e12, 3.3e12", "RPBE": "5.2e11, 8.2e11, 1.4e12, 1.9e12", "fastest_over_slowest": "3.6, 2.8, 2.1, 1.8"}}, "routes_in_r²SCAN+rVV10": {"barrier for hopping, in the easiest direction": "Routes of this height span the whole plane. On the corrected potential one of them has 3 moves, of 2.6, 2.6 and 1.4 Å, and advances by (-2.8, -4.9) Å.", "barrier for exchange with a surface atom": "On the corrected potential the Pd atom that is pushed out ends 4.1 Å from where the adatom was."}, "sites_and_saddles_in_r²SCAN+rVV10": {"lowest site": {"nearest_neighbours_A": "2 Al at 2.54, 1 Pd at 2.55, 1 Al at 2.75, 2 Al at 2.81", "height_over_the_clean_slab's_outermost_atom_A": 1.1, "most_displaced_atom_of_the_slab": "Pd, by 1.17 Å, with its neighbours 2 Al at 2.42, 2 Al at 2.44, 1 Mo at 2.55, 1 Al at 2.69 Å", "adatom's_Hirshfeld_moment_muB": 1.85, "cell's_moment_muB": 1.9, "change_in_the_work_function_eV": -0.12, "atoms_around_the_adatom_A": "Mo 0.00 0.00 0.00; Al -0.91 -2.28 -0.65; Al -2.43 0.35 -0.65; Pd 1.67 0.96 -1.66; Al -0.60 -0.35 -2.66; Al -0.65 2.55 -1.00; Al 1.88 -1.84 -1.00; Al 3.88 0.41 -0.79; Al 2.30 3.16 -0.79; Al 2.17 -0.54 -3.50; Al 0.62 2.15 -3.50"}, "saddle of the hop": {"energy_over_the_lowest_site_eV": 0.781, "place": "a bridge", "nearest_neighbours_A": "2 Al at 2.50, 1 Al at 2.84, 1 Pd at 3.13", "height_over_the_clean_slab's_outermost_atom_A": 1.76, "most_displaced_atom_of_the_slab": "Al, by 0.40 Å", "adatom's_Hirshfeld_moment_muB": 3.17, "cell's_moment_muB": 2.83, "change_in_the_work_function_eV": -0.3, "adatom's_rough_share_of_the_motion_along_the_path": 0.73, "atoms_around_the_adatom_A": "Mo 0.00 0.00 0.00; Al -1.12 1.32 -1.80; Al 0.58 -1.63 -1.80; Al -2.13 -1.23 -1.41; Pd 2.14 1.24 -1.91; Al 0.53 0.30 -3.91; Al 3.36 -1.30 -1.73; Al 0.55 3.56 -1.73"}, "saddle of the exchange": {"energy_over_the_lowest_site_eV": 0.044, "nearest_neighbours_A": "1 Pd at 2.51, 1 Al at 2.52, 1 Al at 2.59, 1 Al at 2.75, 1 Al at 2.78", "height_over_the_clean_slab's_outermost_atom_A": 0.86, "most_displaced_atom_of_the_slab": "Pd, by 1.42 Å, with its neighbours 1 Al at 2.36, 1 Al at 2.41, 1 Al at 2.45, 1 Al at 2.48, 1 Mo at 2.51, 1 Al at 2.55 Å", "adatom's_Hirshfeld_moment_muB": 1.85, "cell's_moment_muB": 1.75, "change_in_the_work_function_eV": -0.04, "adatom's_rough_share_of_the_motion_along_the_path": 0.25, "atoms_around_the_adatom_A": "Mo 0.00 0.00 0.00; Pd 1.53 1.32 -1.49; Al -1.05 -2.23 -0.50; Al -2.52 0.37 -0.47; Al -0.84 -0.33 -2.60; Al 1.79 -2.01 -0.70; Al -0.82 2.64 -0.80; Al 3.60 0.38 -0.57; Al 1.95 -0.47 -3.15; Al 2.14 3.33 -0.32; Al 0.34 2.21 -3.32"}, "end of the exchange": {"energy_over_the_lowest_site_eV": -1.958, "nearest_neighbours_A": "1 Al at 2.62, 2 Al at 2.64, 2 Al at 2.76, 1 Al at 2.80, 1 Al at 2.81, 2 Al at 2.82", "height_over_the_clean_slab's_outermost_atom_A": -0.16, "most_displaced_atom_of_the_slab": "Pd, by 3.82 Å, with its neighbours 1 Al at 2.36, 2 Al at 2.37 Å", "place": "in the place of the atom that it pushed out", "adatom's_Hirshfeld_moment_muB": 0.0, "change_in_the_work_function_eV": -0.12, "atoms_around_the_adatom_A": "Mo 0.00 0.00 0.00; Al -1.37 -0.79 -2.08; Al 1.44 -0.79 -2.07; Al 0.04 1.64 -2.07; Al -1.35 -2.40 0.23; Al -2.75 0.04 0.23; Al 1.39 -2.42 0.22; Al -1.40 2.42 0.22; Al 2.81 -0.07 0.25; Al 1.35 2.47 0.25; Pd 2.92 1.68 1.85; Al 0.04 -3.24 -2.16; Al -2.79 1.65 -2.16; Al 2.87 1.66 -2.12"}, "other site 1": {"energy_over_the_lowest_site_eV": 0.62, "place": "an fcc hollow (above no atom of the second layer)", "nearest_neighbours_A": "3 Al at 2.56", "height_over_the_clean_slab's_outermost_atom_A": 2.0, "most_displaced_atom_of_the_slab": "Pd, by 0.16 Å", "adatom's_Hirshfeld_moment_muB": 3.22, "cell's_moment_muB": 2.93, "change_in_the_work_function_eV": -0.4, "atoms_around_the_adatom_A": "Mo 0.00 0.00 0.00; Al -1.48 -0.86 -1.91; Al 0.00 1.71 -1.91; Al 1.48 -0.86 -1.91; Pd -2.95 1.71 -2.23; Pd 0.00 -3.41 -2.23; Pd 2.96 1.71 -2.23"}}, "clean_surface": {"work_function_eV": {"r²SCAN+rVV10": 4.14, "PBEsol": 4.11, "RPBE": 3.97}, "top_layer's_d_band_centre_from_the_Fermi_level_eV": {"r²SCAN+rVV10": {"Pd": -3.28}}}, "free_atom": {"moment_muB": {"r²SCAN+rVV10": 6.0, "PBEsol": 6.0, "RPBE": 6.0}}, "notes_on_the_results": {"doubts": ["At the lowest site one of the slab's atoms has moved by 1.2 Å, so the adatom is partly embedded or the surface has buckled under it.", "The methods give the adatom unlike spins at its lowest site, with 1.8 μB in r²SCAN+rVV10, 0.0 μB in PBEsol and 0.0 μB in RPBE."]}, "run_times": ["r²SCAN+rVV10 relaxation of a bulk metal in the DFT code (1 atoms): 7 s on 8 vCPUs (AMD EPYC).", "r²SCAN+rVV10 relaxation of a clean slab (64 atoms): 115 s on 16 vCPUs (AMD EPYC).", "search for sites and paths on the learned potential PET-MAD-S v1.6.0 (65 atoms): 860 s on 8 vCPUs (AMD EPYC).", "r²SCAN+rVV10 single points that steer the search in the DFT code, 10 runs (65 atoms): 12 to 15 s each on one H100.", "search for sites and paths on the learned potential PET-OMat-S v1.0.0, corrected to the DFT points so far, 4 runs (65 atoms): 215 to 355 s each on 8 vCPUs (AMD EPYC).", "r²SCAN+rVV10 points that settle a minimum, and its search for lower states, in the DFT code, 4 runs (65 atoms): 24 to 36 s each on one H100.", "r²SCAN+rVV10 points that settle a saddle, and its search for lower states, in the DFT code, 2 runs (65 atoms): 29 s each on one H100.", "r²SCAN+rVV10 single point of a clean slab, with the search for lower states, in the DFT code (64 atoms): 16 s on one H100.", "r²SCAN+rVV10 states of a free atom in the DFT code (1 atoms): 25 s on 8 vCPUs (AMD EPYC).", "r²SCAN+rVV10 single points for the adatom's vibrations in the DFT code, 2 runs (65 atoms): 23 to 25 s each on one H100.", "PBEsol relaxation of a bulk metal in the DFT code (1 atoms): 5 s on 8 vCPUs (AMD EPYC).", "PBEsol relaxation of a clean slab, 2 runs (64 atoms): 8 to 15 s each on one H100.", "PBEsol single point of a clean slab, with the search for lower states, in the DFT code (64 atoms): 16 s on one H100.", "PBEsol states of a free atom in the DFT code (1 atoms): 10 s on 8 vCPUs (AMD EPYC).", "PBEsol points that settle a minimum, and its search for lower states, in the DFT code (65 atoms): 33 s on one H100.", "PBEsol points that settle a saddle, and its search for lower states, in the DFT code, 2 runs (65 atoms): 30 to 37 s each on one H100.", "RPBE relaxation of a bulk metal in the DFT code (1 atoms): 6 s on 8 vCPUs (AMD EPYC).", "RPBE relaxation of a clean slab, 2 runs (64 atoms): 11 to 14 s each on one H100.", "RPBE single point of a clean slab, with the search for lower states, in the DFT code (64 atoms): 15 s on one H100.", "RPBE states of a free atom in the DFT code (1 atoms): 9 s on 8 vCPUs (AMD EPYC).", "RPBE points that settle a minimum, and its search for lower states, in the DFT code (65 atoms): 38 s on one H100.", "RPBE points that settle a saddle, and its search for lower states, in the DFT code, 2 runs (65 atoms): 31 to 54 s each on one H100."]}